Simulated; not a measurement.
{"formula": "ZrTa2Ga2", "space_group": "P4/mbm", "property": "electric field gradients and quadrupole couplings", "method": {"name": "r²SCAN", "program": "dft", "known_error": "In our tests on 74 crystals, 83 quadrupole couplings of various elements lay typically 10% from the measured ones, and within 25% four times in five, though small ones can be far off."}, "notes": ["The gradients are for atoms at rest. Vzz is the tensor's principal value of largest size. A coupling is the size of eQVzz/h, for the isotope's tabulated quadrupole moment Q (Stone, IAEA, INDC(NDS)-0833, 2021).", "Spin–orbit coupling is left out, which can move the gradients at and beside Ta. In our tests it moved some heavy elements' by next to nothing, and Bi's in Bi₂Se₃ by over half."], "caution": "Some of these results are doubtful; see the notes after them.", "structure": {"cell": {"a": 7.076, "c": 3.482}, "sites": [["Zr", "2a", 0, 0, 0], ["Ta", "4h", 0.1743, 0.6743, 0.5], ["Ga", "4g", 0.3761, 0.8761, 0]], "relaxed_in": "r²SCAN", "starting_structure": "a calculated one from the Open Quantum Materials Database"}, "values": {"sites": {"Zr": {"Vzz_1e21_V_per_m2": 0.61, "asymmetry": 0.0, "isotope": "91Zr", "quadrupole_coupling_size_MHz": 2.58, "highest_NQR_line_MHz": 0.774}, "Ta": {"Vzz_1e21_V_per_m2": -8.68, "asymmetry": 0.04, "isotope": "181Ta", "quadrupole_coupling_size_MHz": 666, "highest_NQR_line_MHz": 143}, "Ga": {"Vzz_1e21_V_per_m2": -2.43, "asymmetry": 0.18, "Vzz_axis": "at right angles to c", "isotope": "69Ga", "quadrupole_coupling_size_MHz": 10.0, "highest_NQR_line_MHz": 5.05}}}, "ground_state": {"method": "r²SCAN", "program": "dft", "energy_above_hull_meV_per_atom": 110, "magnetic_order": "none"}, "notes_on_the_results": {"notes": ["By Löwdin's projections, Ga's p orbital along the axis of Vzz holds 0.91 electrons, and the two across it 0.83 each on average. These counts move charge from anions to cations, so they compare only between sites with like neighbours, and to about 0.03 electron. In our tests an imbalance of under 0.2 electron followed the gradient poorly.", "At Zr and Ta, a coarser mesh of k-points may change the gradient by up to a quarter, or by 0.04 × 10²¹ V/m² where it is small."]}, "run_times": {"this_property": ["r²SCAN single point with electric field gradients (10 atoms, 2,176 k-points): 19 s on 16 vCPUs (Intel Xeon).", "r²SCAN single point with electric field gradients (10 atoms, 1,078 k-points): 40 s on 4 vCPUs (Intel Xeon).", "r²SCAN single point (10 atoms, 504 k-points): 43 s on 4 vCPUs (Intel Xeon).", "Together these used 11 vCPU-minutes."]}}